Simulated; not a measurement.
{"formula": "Ba2LaAg5S6", "space_group": "C2/m", "property": "point defect", "of": {"defect": "Sr on Ag's site", "site": ["Ag", "2a", 0, 0, 0]}, "method": {"name": "r²SCAN supercell at one k-point, searched from several starting structures in PBEsol, corrected for its size, and set against HSE06's band edges", "program": "VASP 6.6.1, with our DFT code for the band edges and the permittivity, and pydefect 0.10.1 for the correction"}, "notes": ["Charges from +1 to −1 were calculated, in a supercell of 56 atoms whose images lie 9.5 Å apart. There, at one mean-value k-point, away from Γ, VASP relaxed twelve defect structures with PBEsol, and then, with r²SCAN, the best at each charge that the defect held. A relaxation stops, often at its first step in the second functional, once it is predicted to gain under 4 meV more in the first or 8 meV in the second, and that gain is counted. One that runs out of steps may have up to 50 meV left. The size correction (after Kumagai and Oba) uses a static permittivity of 13.2 to 14.9 by axis. Of three sites it is on the one that is lowest at a charge of +1, by 0.23 and 0.50 eV in PBEsol. Its other charges were started only there, and on another site its levels may differ.", "The remaining notes are on the crystal's structure and ground state.", "r²SCAN puts Cu's and Ag's filled d levels too high, so such a compound's gap is typically 0.6 to 1.1 eV too narrow, and can close."], "caution": "Some of these results are doubtful; see the notes after them.", "structure": {"cell": {"a": 14.033, "b": 4.266, "c": 11.261, "beta": 94.75}, "sites": [["Ag", "2a", 0, 0, 0], ["Ag", "4i", 0.0195, 0, 0.2533], ["Ag", "4i", 0.3563, 0, 0.0358], ["Ba", "4i", 0.251, 0, 0.709], ["La", "2d", 0, 0.5, 0.5], ["S", "4i", 0.1322, 0, 0.4477], ["S", "4i", 0.1581, 0, 0.0996], ["S", "4i", 0.414, 0, 0.2574]], "relaxed_in": "r²SCAN", "starting_structure": "a measured one from the Crystallography Open Database"}, "values": {"stable_charges": null, "transition_levels": null, "formation_energy_with_fermi_level_at_valence_band_top_eV": null, "formation_energy_with_fermi_level_in_mid_gap_eV": null}, "ground_state": {"method": "r²SCAN", "program": "our DFT code", "energy_above_hull_meV_per_atom": 0, "magnetic_order": "none"}, "notes_on_the_results": {"notes": ["The band edges are HSE06's, by our DFT code, 2.3 eV apart. Aligned by the mean electrostatic potential, HSE06's valence-band top lies 0.47 eV below r²SCAN's, and its conduction-band bottom 0.10 eV above r²SCAN's, whose gap is 1.68 eV with the supercell's settings. Unless it is said below, a deep level stays put while those edges move, so its depth changes by that edge's shift.", "The defect's levels aren't settled, since at a charge of −1 the whole cell rearranged. Started from the same rearrangement, the perfect supercell gains nothing that matters in PBEsol, so the rearrangement is the defect's own, and reaches too far for this cell.", "The study goes on without counting those runs of the defect, so none of the numbers below is settled. That leaves no calculated state at a charge of −1, though one there may be stable. It may lie far lower, so any formation energy below may be far too high, and any charge beyond those that were calculated is a guess. As the Fermi level rises through the gap, the defect's charge goes from +1 to 0. (+1/0) isn't settled: at a charge of 0, not every starting structure settled in the search for a distortion that traps its electron. It isn't known whether the defect can turn negative.", "At a charge of +1, it has 6 S at 2.91 to 3.33 Å and 5 Ag at 3.19 to 3.54 Å, where Ag had 2 S at 2.40 Å and 4 Ag at 2.84 to 2.98 Å (of which 1 Ag is now 3.56 Å away), and lies 2.1 Å off the site, and one Ag atom has moved 2.0 Å towards the defect's site.", "Formation energy, not settled: 1.05 eV with the Fermi level in mid-gap (−0.08 eV at the valence-band top and 2.13 eV or less at the conduction-band bottom), under the conditions of growth that favour the defect most, with chemical potentials, counted from the elements at 0 K, of −4.34 eV for Sr and 0.00 eV for Ag, in equilibrium with elemental Ag, solid BaLaAgS₃ from OQMD, solid BaS from the Materials Project and solid SrS from the Materials Project. Where the energy is below zero, the defect would form until it had moved the Fermi level.", "At a charge of −1 at least one starting structure didn't settle, or rearranged the whole cell, and is left out. Much of the conduction-band bottom lies on La, whose 4f levels r²SCAN misplaces, so the defect's levels are less sure than usual. At a charge of −1 the extra electrons spread widely from each of the search's usual starting structures that settled in PBEsol, whose conduction band lies too low. So four distorted starting structures were relaxed again at a k-point where that band lies 0.24 eV higher. The lowest structure that kept those electrons localised gave no such state back at the usual k-point, with its atoms held. A DX centre isn't ruled out.", "These further numbers aren't settled. A state at a charge of −1 isn't counted, since the whole cell rearranged. If it is counted, then by r²SCAN's own states, at +1 and −1, (+1/−1) lies 0.06 eV below the conduction-band bottom. With a calculated band mass of 0.61 free-electron masses, a hydrogen-like model would bind the electron at a charge of 0 by roughly 0.042 eV.", "At a charge of +1 it has moved so far that it is really an interstitial beside a vacancy. Only the nearest neighbours are listed, so longer bonds may be left out."], "on_the_method": {"known_error": "Twenty donors' levels were 0.15 eV from measured ones on average, but the seven deeper than 0.1 eV were 0.4 off and the worst 1.4; formation energies were 0.5 eV off for Schottky and Frenkel pairs, nearly all in halides, and a like calculation of neutral oxygen vacancies was 0.8 eV off."}}, "run_times": {"this_property": ["Our DFT code, r²SCAN single point (14 atoms, 36 k-points): 9 s on 4 vCPUs (AMD EPYC 9R45).", "Our DFT code, HSE06 single point with band energies (14 atoms, 36 k-points, bands at 2 k-points): 2.4 min on 16 vCPUs (AMD EPYC).", "Our DFT code, r²SCAN single point with band energies (14 atoms, 60 k-points, bands at 4 k-points): 10 s on 4 vCPUs (AMD EPYC).", "Our DFT code, r²SCAN DFPT Γ-point phonons, permittivity and Born charges with their ground state (14 atoms, 60 k-points, further k-points of its own for the field's response): 69 s on 16 vCPUs (AMD EPYC).", "pydefect, finite-size charge corrections, 15 runs: 2 to 3 s each on 4 vCPUs (AMD EPYC), summing to 35 s.", "Its runs, timed or not, include those on the perfect crystal, and any on an element, but not those behind its hull of competing phases."]}}